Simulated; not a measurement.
{"formula": "Li2PrIrH8", "space_group": "P-3m1", "property": "refractive index and optical absorption", "method": {"name": "r²SCAN by independent particles, moved to HSE06's gap, without excitons, local fields, phonons or spin–orbit coupling", "program": "our DFT code", "known_error": "We have no test with 4f electrons held in the core, and in our tests on 54 other crystals with direct gaps over 1.2 eV, it missed the refractive index measured below the gap by 3% on average."}, "notes": ["If p, d or f levels of Ir form a band edge, spin–orbit coupling mixes them, which can shrink the spread between polarisations. The 4f electrons of Pr are held in the core, so every transition from or to them is missing, and the real crystal can absorb light below these onsets.", "If this gap lies between the filled and the empty d levels of Ir, excitations within that shell can absorb light far below it.", "The onsets share the error of HSE06's gap. In our tests on nine compounds of Pd, Pt or Ir without moments, none an oxide, fluoride or chloride, HSE06 missed the measured gap by 0.3 eV on average, either way.", "The remaining notes are on the crystal's structure and ground state.", "Pr is calculated as trivalent, with its 4f electrons held in the core, so their moment and levels are left out. Its PAW file is pslibrary's, regenerated with an added f projector that was set by agreement with VASP.", "The gap in r²SCAN is usually too narrow, but the 4f levels that are left out, above all Pr's and Tb's, can really lie inside a wide gap, and make the real one narrower still.", "The ground state's values with spin–orbit coupling are our DFT code's without it, plus the changes that VASP finds in r²SCAN, since our DFT code can't add it with our PAW files that hold 4f electrons in the core."], "caution": "Some of these results are doubtful; see the notes after them.", "values": {"refractive_index_at_long_wavelengths": 2.28, "electronic_permittivity": 5.19, "refractive_index_at_589_nm": 2.43, "refractive_index_at_589_nm_by_polarisation": {"across c": 2.43, "along c": 2.42}, "birefringence_at_long_wavelengths": 0.046, "birefringence_at_589_nm": 0.017, "abbe_number": 8.5, "onset_of_direct_absorption_at_1_per_μm_eV": 2.91, "onset_above_band_gap_eV": 0.34, "onset_of_direct_absorption_at_10_per_μm_eV": 2.91, "direct_absorption_at_589_nm_per_μm": 0, "efficiency_of_an_ideal_solar_cell_0.5_μm_thick_by_direct_absorption_percent": 4.9}, "structure": {"cell": {"a": 4.504, "c": 6.252}, "sites": [["Li", "2d", "1/3", "2/3", 0.3836], ["Pr", "1a", 0, 0, 0], ["Ir", "1b", 0, 0, 0.5], ["H", "2d", "1/3", "2/3", 0.0541], ["H", "6i", 0.1705, 0.8295, 0.6578]], "relaxed_in": "r²SCAN", "starting_structure": "a calculated one from the Alexandria database"}, "ground_state": {"method": "r²SCAN", "program": "our DFT code", "energy_above_hull_meV_per_atom": 14, "magnetic_order_without_4f_moments": "none"}, "notes_on_the_results": {"notes": ["Every transition is moved up by 0.46 eV, which makes the least direct gap 2.91 eV, as in HSE06. The band gap in HSE06 is 2.58 eV, and without phonons nothing is absorbed between the two.", "The transition across r²SCAN's least direct gap, at A, is allowed: its Kane energy 2|p|²/m is 9.07 eV, as a mean over polarisations (14 across c and 0.00 along c). That is summed over the 2 transitions within about 0.03 eV of the lowest.", "Some polarisation reaches 1 per μm at 2.91 eV, and at 3.80 eV all of them do, a spread of 0.88 eV. By axis, it is first reached at 2.91 eV across c and 3.80 eV along c.", "Up to 10 eV, the mean ε₂, smoothed by 0.1 eV, has peaks of 2.3 at 3.1 eV, 5.3 at 5.5 eV, 7.4 at 6.9 eV and 5.1 at 8.8 eV.", "Sunlight (AM1.5G) offers 5.3 mA/cm² above the band gap of 2.58 eV, of which a film 500 nm thick on a mirror, with no reflection at its front, absorbs 2.4 by direct transitions. With only the radiative loss of a perfect absorber with that gap, a film's efficiency would be 4.9%. With so indirect a gap a real film also absorbs with a phonon's help, as silicon does, and could be far more efficient.", "Spin–orbit coupling, which is left out, narrows the least direct gap by an estimated 0.10 eV, and may move the onsets by as much."]}, "run_times": {"this_property": ["Our DFT code, HSE06 single point with band energies (12 atoms, 100 k-points, bands at 1 k-point): 21 s on 16 vCPUs (Intel Xeon).", "Our DFT code, r²SCAN single point with independent-particle optics (12 atoms, 144 k-points, 60 bands, k·p interpolation between the k-points): 65 s on 4 vCPUs (Intel Xeon).", "Our DFT code, r²SCAN single point with independent-particle optics (12 atoms, 144 k-points, 1 k-point for the optics, 27 empty bands): 10 s on 4 vCPUs (Intel Xeon).", "Together these used 11 vCPU-minutes."]}}